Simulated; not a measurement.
{"compound": "Ca(C9H10BN6)2", "formula": "C18H20B2CaN12", "g_per_mol": 466.1, "ligands_with_charges_guessed_from_their_bond_lengths": {"C9H10BN6": "c1cnn([BH-](n2cccn2)n2cccn2)c1, bound by 3 N in the start"}, "crystal": "This packing is hypothetical. The start is the measured structure of Sr(C9H10BN6)2 (at 100 K, Saly et al., 2009, doi:10.1021/ic900342j; COD 4338624), with its Sr replaced by Ca. A real crystal of the compound, if there is one, may pack or join in another way, which would probably make it less volatile. As it's used here, it's in P2_1/c and is made of molecules, with 4 C18H20B2CaN12 in a primitive cell.", "method": "Plane-wave PAW DFT in VASP 6.6.1, at 520 eV, without spin–orbit coupling. rev-vdW-DF2 relaxed the crystal, with its cell and in its starting symmetry unless a mode at Γ proved clearly unstable, and the free molecule. r²SCAN-D4, r²SCAN+rVV10 and, in all but the dearest crystals, PBE0-D4 are single points on those structures. The compound is taken to stay this crystal and to evaporate whole: melting, other crystal forms, the loss of a ligand and decomposition weren't calculated, so a value doesn't show that it can be sublimed. Each molecule is in a cube that keeps it over 9 Å from its images, with a dipole correction. The crystal's k-mesh is 2×2×1 for its energies, in a primitive cell of 11.5×13.4×14.8 Å, and repeats over at least 10.5 Å for its relaxation. PBE0's exact exchange is cut off at 7 Å in both phases. No larger or smaller molecule was tried in the vapour. Every method shares rev-vdW-DF2's harmonic vibrations. The crystal has no thermal expansion or disorder, which overstates the entropy of sublimation and the pressure. The gas is ideal, with one conformer and any mirror image. Above its melting point the real pressure is the liquid's, which is lower. The vibrations come from finite differences, of 0.007 Å in the gas and 0.007 Å in the crystal, in a cell of 212 atoms at one k-point, with Phonopy and no dipole–dipole correction. Imaginary modes count as real, and none as under 8 cm⁻¹.", "known_errors": ["In a check against measurements, rev-vdW-DF2 met our marks for enthalpies and temperatures, but missed our mark for changes between like compounds. They're mostly halides, carbonyls, cyclopentadienyls and β-diketonates, with no amide or alkoxide. Some vibrations, single points and gases' shapes were redone after its first scores.", "On 69 measured crystals the enthalpy's mean error was 13% in rev-vdW-DF2, 13% in r²SCAN-D4, 19% in r²SCAN+rVV10 and 11% in PBE0-D4, with biases of +8%, +3%, +17% and +3%. Part of that is the measurements', as two of one compound differ by 13% on average, in the 39 that have several. In rev-vdW-DF2 the change between 92 like pairs was off by 14 kJ/mol (81% of its mean size), with the right sign in 40 of the 53 changes of 10 kJ/mol or more.", "On 29, the kelvins at which a measured pressure is reached were off by 8%, 12%, 8% and 12%, in that order of methods, and the pressures by a mean 1.0, 1.6, 1.0 and 1.7 powers of ten. For the 16 metal-organics, hypothetical packings included, log10 of the calculated pressure over the measured one averaged +1.2, +1.9, +0.1 and +2.4, and 9 M(acac)3's entropies of sublimation were 12 to 20% too high, which r²SCAN+rVV10's high enthalpies offset.", "Hypothetical packings were off by 24% in 25 enthalpies and 15% in 6 temperatures, in rev-vdW-DF2. The worst temperature, ZrBr4's, was off by -44%.", "A second DFT program, our DFT code, repeated 44 early crystals' static energies on the same structures. It differed by a mean 1.5% in r²SCAN+rVV10, but was always lower in rev-vdW-DF2: by 4 to 7% for compounds with carbon, and by up to 18% for halides.", "In small crystals, 680 eV (six tested) or finer grids (five) moved the static energies by 0.6% at most. Another 3 Å on the least vacuum and the mesh's least repeat (eleven) moved them by up to 0.3%, or 2% in SbI3. A larger cell for the vibrations moved six crystals' entropies by up to 1.6%, and their lowest optical modes by up to 7%, but in 39 whose first cell had forces of over 0.04 eV/Å it moved the entropy by up to 6%, and in 17 of those a low mode by 10 to 58%. ", "For a random 30 early molecules of over 35 atoms, a longer search of the gas's shapes, from another seed, gained at most 0.6 kJ/mol (0.3% of the static energy). "], "spin": {"net_unpaired_electrons": "0", "about": "No other spin of the crystal's own molecule was calculated."}, "sublimation": [{"change": "Ca(C9H10BN6)2, crystal → Ca(C9H10BN6)2, gas", "static_energy_kJ_per_mol": {"rev-vdW-DF2": 156.3, "r²SCAN-D4": 152.8, "r²SCAN+rVV10": 167.2, "PBE0-D4": 155.0, "range": "14.4 kJ/mol, 9% of their mean size"}, "enthalpy_at_298_K_kJ_per_mol": {"rev-vdW-DF2": 151.1, "r²SCAN-D4": 147.6, "r²SCAN+rVV10": 162.0, "PBE0-D4": 149.7, "range": "14.4 kJ/mol, 9% of their mean size"}, "entropy_at_298_K_and_1_bar_J_per_mol_K": 278, "zero_point_change_kJ_per_mol": -5.7}], "vapour_pressure_over_the_crystal": {"°C": [25, 125, 175, 225], "log10_Pa": {"r²SCAN-D4": [-6.3, 0.1, 2.3, 4.0], "r²SCAN+rVV10": [-8.8, -1.7, 0.6, 2.5], "PBE0-D4": [-6.7, -0.1, 2.0, 3.8]}, "K_at_which_it_is_133_Pa_(1_Torr)": {"rev-vdW-DF2": 455, "r²SCAN-D4": 444, "r²SCAN+rVV10": 488, "PBE0-D4": 451, "range": "44 K, 10% of their mean size"}}, "parts_of_the_first_static_energy_kJ_per_mol": {"parting_the_rigid_molecules_in_rev-vdW-DF2": 166.7, "their_relaxing_in_the_gas_in_rev-vdW-DF2": -10.4, "the_D4_term_of_r²SCAN-D4": 102.9, "the_D4_term_of_PBE0-D4": 170.1}, "in_rev-vdW-DF2": {"mean_bonds_Å": {"relaxed_crystal": {"Ca–N": 2.467}, "gas": {"Ca–N": 2.45}}, "crystal": {"density_g_per_cm3": 1.371, "short_contacts_between_molecules_Å": {"N···H": 2.48, "C···H": 2.61, "C···C": 3.28}, "lowest_optical_modes_at_Γ_cm-1": "19 25 28 32 33 35 36 37 38 40 41 43", "space_group": "P2_1/c", "hall_symbol": "-P 2ybc", "cell_Å_and_degrees": [13.392, 14.785, 11.47, 90.0, 96.08, 90.0], "fractional_sites": "Ca 0.0000 0.0000 0.5000; Ca 0.5000 0.0000 0.5000; N 0.9832 0.1408 0.2743; N 0.8937 0.2013 0.4412; N 0.0847 0.2066 0.4562; N 0.9827 0.0501 0.2960; N 0.8843 0.1310 0.5169; N 0.1082 0.1333 0.5265; N 0.5571 0.9657 0.2251; N 0.3695 0.9730 0.2400; N 0.4709 0.8318 0.3079; N 0.5920 0.0157 0.3212; N 0.3655 0.0208 0.3411; N 0.5037 0.8449 0.4236; C 0.9604 0.0740 0.1000; C 0.7534 0.2274 0.5244; C 0.2260 0.2416 0.5678; C 0.9698 0.1568 0.1577; C 0.8155 0.2593 0.4437; C 0.1549 0.2723 0.4797; C 0.9694 0.0095 0.1906; C 0.7999 0.1472 0.5677; C 0.1932 0.1545 0.5941; C 0.7017 0.0266 0.1843; C 0.2300 0.0561 0.2142; C 0.4968 0.6945 0.3855; C 0.6222 0.9710 0.1423; C 0.2888 0.9934 0.1625; C 0.4660 0.7420 0.2835; C 0.6791 0.0525 0.2963; C 0.2815 0.0713 0.3255; C 0.5197 0.7621 0.4702; B 0.9866 0.2129 0.3721; B 0.4582 0.9105 0.2184; H 0.9481 0.0626 0.0061; H 0.6850 0.2583 0.5490; H 0.2918 0.2773 0.6077; H 0.9681 0.2258 0.1250; H 0.8104 0.3193 0.3885; H 0.1492 0.3361 0.4324; H 0.9675 0.9359 0.1857; H 0.7765 0.0999 0.6321; H 0.2272 0.1058 0.6575; H 0.9824 0.2868 0.3262; H 0.7667 0.0461 0.1411; H 0.1605 0.0870 0.1764; H 0.5003 0.6216 0.3958; H 0.6069 0.9353 0.0593; H 0.2800 0.9620 0.0762; H 0.4399 0.7181 0.1960; H 0.7213 0.0962 0.3601; H 0.2621 0.1158 0.3953; H 0.5480 0.7551 0.5623; H 0.4413 0.8789 0.1210"}, "gas": {"Ca(C9H10BN6)2": {"search": "The learned potential OrbMol-v2 relaxed 8 shaken starts, with any groups turned, and no other isomer tried. DFT relaxed the shape that it has in the crystal's start, and the potential's lowest. They ended within 0.3 kJ/mol.", "ligand_atoms_at_bonding_distance": "Ca has 6 N", "dipole_D": 0.0, "symmetry_within_0.3_Å": {"symmetry_number": 6}, "lowest_modes_cm-1": "15i 16 16 43 44 44 47 47 50 98 98 98", "structure_Å": "Ca 0.000 0.000 0.000; N -1.741 0.344 2.810; N 0.377 1.754 2.798; N -1.651 2.493 1.451; N 1.741 -0.344 -2.810; N -0.377 -1.754 -2.798; N 1.651 -2.493 -1.451; N -1.462 -0.605 1.871; N 1.138 1.126 1.855; N -1.352 2.033 0.202; N 1.462 0.605 -1.871; N -1.138 -1.126 -1.855; N 1.352 -2.033 -0.202; C -2.828 -1.495 3.439; C 2.498 2.051 3.407; C -2.603 3.910 0.020; C 2.828 1.495 -3.439; C -2.498 -2.051 -3.407; C 2.603 -3.910 -0.020; C -2.559 -0.170 3.760; C 1.175 2.316 3.738; C -2.401 3.618 1.363; C 2.559 0.170 -3.760; C -1.175 -2.316 -3.738; C 2.401 -3.618 -1.363; C -2.118 -1.715 2.249; C 2.417 1.305 2.222; C -1.926 2.887 -0.662; C 2.118 1.715 -2.249; C -2.417 -1.305 -2.222; C 1.926 -2.887 0.662; B -1.171 1.783 2.742; B 1.171 -1.783 -2.742; H -3.448 -2.195 3.988; H 3.388 2.356 3.947; H -3.158 4.741 -0.400; H 3.448 2.195 -3.988; H -3.388 -2.356 -3.947; H 3.158 -4.741 0.400; H -2.889 0.443 4.593; H 0.744 2.861 4.572; H -2.735 4.129 2.261; H 2.889 -0.443 -4.593; H -0.744 -2.861 -4.572; H 2.735 -4.129 -2.261; H -2.046 -2.617 1.645; H 3.217 0.886 1.614; H -1.823 2.722 -1.733; H 2.046 2.617 -1.645; H -3.217 -0.886 -1.614; H 1.823 -2.722 1.733; H -1.579 2.405 3.697; H 1.579 -2.405 -3.697"}}}, "run_times": ["r²SCAN single point on a molecule, to choose its spin, in VASP (53 atoms): 86 s on 16 vCPUs (AMD EPYC).", "rev-vdW-DF2 relaxation of a crystal and its cell in VASP (212 atoms): 1,531 s on 32 vCPUs (AMD EPYC).", "rev-vdW-DF2 force constants of a crystal by finite differences in VASP, 10 runs (212 atoms): 2,326 to 4,240 s each on 32 vCPUs (AMD EPYC, Intel Xeon).", "phonons and free energies from the force constants, in Phonopy (212 atoms): 14 s on 4 vCPUs (Intel Xeon).", "single points on a crystal, up to r²SCAN+rVV10, in VASP (212 atoms): 1,169 s on 32 vCPUs (AMD EPYC).", "single points on a crystal, up to PBE0, in VASP (212 atoms): 9,735 s on 32 vCPUs (AMD EPYC).", "rev-vdW-DF2 single point on a molecule in its crystal's shape, in VASP, 2 runs (53 atoms): 115 to 212 s each on 16 vCPUs (AMD EPYC).", "a search of a molecule's shapes, with the learned potential OrbMol-v2 (53 atoms): 62 s on 8 vCPUs (AMD EPYC).", "rev-vdW-DF2 relaxation of a molecule in VASP, 2 runs (53 atoms): 901 to 2,068 s each on 16 vCPUs (AMD EPYC).", "rev-vdW-DF2 force constants of a molecule by finite differences in VASP, 2 runs (53 atoms): 2,368 to 3,841 s each on 16 vCPUs (AMD EPYC).", "single points on a molecule, up to r²SCAN+rVV10, in VASP (53 atoms): 550 s on 16 vCPUs (AMD EPYC).", "single points on a molecule, up to PBE0, in VASP (53 atoms): 675 s on 16 vCPUs (AMD EPYC)."]}